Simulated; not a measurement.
{"formula": "Ce3FeAlS7", "space_group": "P6_3", "property": "lattice thermal conductivity", "of": {"temperature_K": 600}, "method": {"name": "the phonons' Boltzmann equation with three-phonon, four-phonon and isotope scattering but none by spins, and wave-like tunnelling between branches, on forces from r²SCAN", "program": "The DFT code, phono3py 4.13 and FourPhonon 1.3, with our own scripts for the force constants", "known_error": "In our tests near 300 K, some in PBEsol, crystals that were too anharmonic for this method or had imaginary modes came out at 0.3 to 4 times the measured value."}, "notes": ["The crystal is taken as perfectly ordered, and any mixing of its elements on one kind of site, as in a solid solution, would usually lower the conductivity, and greatly if their masses differ widely.", "Wavevectors q are in the reciprocal axes of the conventional cell.", "The remaining notes are on the crystal's structure and ground state.", "r²SCAN leaves the 4f electron of trivalent Ce at the Fermi level, which can make an insulator a metal. A partly filled 4f shell has several states in r²SCAN, and a calculation can end in one that is up to 0.1 eV per atom above the lowest.", "Beside the open 4f shell of trivalent Ce, Eu or Yb, the gap in r²SCAN usually opens at the 4f levels, and was 4 to 8 times too narrow in our tests on five oxides.", "r²SCAN can choose the wrong magnetic order, or give one to a crystal that really has none."], "caution": "Some of these results are doubtful; see the notes after them.", "structure": {"cell": {"a": 10.041, "c": 6.113}, "sites": [["Ce", "6c", 0.1444, 0.3741, 0], ["Fe", "2a", 0, 0, 0.3035], ["Al", "2b", "1/3", "2/3", 0.422], ["S", "2b", "1/3", "2/3", 0.7856], ["S", "6c", 0.0913, 0.2307, 0.5613], ["S", "6c", 0.0983, 0.5778, 0.2759]], "relaxed_in": "r²SCAN", "starting_structure": "a calculated one from the Materials Project"}, "values": {"conductivity_W_per_m_K": null}, "ground_state": {"method": "r²SCAN", "program": "dft", "energy_above_hull_meV_per_atom": 0, "magnetic_order": "ferrimagnetic"}, "notes_on_the_results": {"notes": ["The conductivity isn't settled, since at 600 K the calculated widths of its phonons are on average 11.7% of their frequencies, and we trust this perturbation theory only up to 8%. The fitted force constants give no imaginary phonon.", "The solution itself came to 0.59 W/(m K), as a mean over directions. That and the figures below may be far off, and count as no values. In our tests, crystals that were too anharmonic mostly came out at 0.4 to 0.9 times their measured conductivities, but CuI at 4 times. The force constants were fitted to the forces in 58 randomly displaced supercells, with Born charges found by perturbation theory with PBEsol+U, on the crystal as relaxed in that, with a U of 4 eV on Ce and 3.5 eV on Fe.", "By direction, the solution came to 0.52 W/(m K) in the plane of a and b, and 0.73 along c.", "The forces are those of the ferrimagnetic state that was calculated, at 0 K. Its spins then have less symmetry than the crystal, so the fit averages the force constants over their domains, and misses the harmonic forces by 2.2%. Heat that the spins carry is left out, and so is their scattering of phonons. That scattering would lower the lattice's part, above all where the spins are disordered. In our test at 300 K, MnF₂, MnO and MnTe, and NiO and Fe₂O₃ with a U, came out at 0.7 to 1.4 times their measured conductivities, but Cr₂O₃ at 3.4 times.", "The heat capacity is 1.82 MJ/(m³ K). In displacements as large as classical thermal motion's, the cubic forces are 27% of the harmonic ones. The strongest bonds set that figure, which says little of a loosely held atom. Over all the modes, most of which carry little heat, the phonons' widths are on average 11.7% of their frequencies. Four-phonon collisions make 15% of the scattering of those that carry the heat.", "Half of the heat is carried by phonons below 38 cm⁻¹, and nine tenths below 126, in a spectrum that reaches 485 and whose widest gap runs from 359 to 426. Half is carried by free paths of over 3.8 nm, in modes that hold 0.62% of the heat capacity. Half is carried by phonons that are faster than 2.2 km/s, and half by those that live longer than 1.7 ps. These medians follow whichever modes still carry the heat, so more scattering can raise them.", "By frequency, in steps of 20 cm⁻¹ from zero, the shares of the heat are 11, 42, 22, 10, 3, 1, 2, 1 and 2%, with 5% above 180. By branch, counted from the lowest at each wavevector, the first 6 carry 13, 30, 25, 3, 2 and 4%, and the other 66 together 22%.", "These are the 8 modes with the largest shares of the heat on this mesh of 225 wavevectors, each with its number of equivalent wavevectors, its frequency, speed and lifetime, and their joint share: branch 2 at q = (1/5, 0, 0), ×6, 20 cm⁻¹, 2.6 km/s, 8.8 ps, 9.6%; branch 3 at q = (1/5, 0, 1/9), ×12, 42 cm⁻¹, 3.8 km/s, 2.5 ps, 9.0%; branch 3 at q = (0, 0, 1/9), ×2, 26 cm⁻¹, 4.2 km/s, 10 ps, 7.6%; branch 3 at q = (1/5, 0, 0), ×6, 31 cm⁻¹, 3.8 km/s, 2.1 ps, 4.6%; branch 2 at q = (1/5, 0, 1/9), ×12, 19 cm⁻¹, 2.0 km/s, 4.2 ps, 4.4%; branch 2 at q = (0, 0, 1/9), ×2, 16 cm⁻¹, 2.3 km/s, 12 ps, 2.7%; branch 2 at q = (2/5, 0, 1/9), ×12, 36 cm⁻¹, 2.3 km/s, 2.1 ps, 2.1%; branch 1 at q = (1/5, 0, 1/9), ×12, 17 cm⁻¹, 2.3 km/s, 1.5 ps, 2.1%. The modes nearest Γ also stand for the longer waves that the mesh misses, so their shares, and those of the lowest frequencies, depend on the mesh.", "It would be 8% higher without four-phonon scattering, the same with one isotope of each element, and the same by relaxation times, which treat every collision as resisting the flow. Tunnelling between modes gives 56% of it, or 0.33 W/(m K), which is left out of the shares of the heat above. Our own correction for the longest sound waves, which phono3py's mesh samples poorly, gives 7% of the conductivity. In grains of 100 nm, whose walls scatter every phonon, it is 0.56 W/(m K), or 95% as much. That includes 0.33 W/(m K) of tunnelling, which was calculated again with the walls' scattering added to the modes' widths. Of the heat in those grains, tunnelling aside, half is carried below 41 cm⁻¹ and nine tenths below 134, and the lowest three branches carry 65%. With tunnelling, the conductivity within such a grain is 0.50 W/(m K) along a, 0.50 along b and 0.69 along c. Tunnelling isn't calculated again for the mean values without four-phonon scattering and with one isotope of each element, but is held at 0.33 W/(m K).", "By the fitted force constants, the lowest optical mode at Γ is 50 cm⁻¹, moving the atoms mostly perpendicular to c, with 84% of its kinetic energy on Ce and 14% on S; and the lowest mode of the waves that double the cell, at M, is 13 cm⁻¹, moving the atoms mostly perpendicular to c, with 75% of its kinetic energy on Ce and 20% on S. Under 40 cm⁻¹ the fit can be off by tens of cm⁻¹, and can hide a weak instability. A mode can be low because its atoms are heavy, so these shares needn't show which atom is held most loosely.", "At 600 K its phonons are strongly damped. Heat then also shifts their frequencies, which is left out, and can change the value by a third or more.", "Its stability wasn't tested further by a spectrum from frozen waves.", "The remaining notes are on the crystal's structure and ground state.", "Its opposed Ce and Fe moments are equal, as in an antiferromagnet, and it counts as ferrimagnetic only because the cell that was calculated lacks the symmetry that relates their sites in the structure that is given.", "In its magnetic order, a distortion strains the crystal by up to 0.6% and shifts atoms by up to 0.05 Å, which is averaged out in the structure that is given."]}, "run_times": {"this_property": ["Drawing of randomly displaced supercells: 2 s on 4 vCPUs (Intel Xeon).", "r²SCAN single point, 61 runs (spin-polarised): from 3.9 min (72 atoms, 16 k-points) to 34 min (120 atoms, 12 k-points) on 16 vCPUs, summing to 18 h.", "r²SCAN single point (120 atoms, 24 k-points, spin-polarised): 24 min on 32 vCPUs (AMD EPYC).", "PBEsol+U single point, 3 runs (24 atoms, spin-polarised): from 82 s (24 k-points) to 13 min (80 k-points) on 16 vCPUs (AMD EPYC), summing to 22 min.", "PBEsol+U single point, 2 runs (24 atoms, 12 k-points, spin-polarised, light settings): 60 to 71 s each on 4 vCPUs (AMD EPYC).", "PBEsol+U search for the lowest filling of the orbitals, 2 runs (24 atoms, 8 k-points, spin-polarised, light settings): 2.3 to 9.7 min each on 4 vCPUs (AMD EPYC).", "PBEsol+U relaxation, with its SCF unconverged (24 atoms, 24 k-points, spin-polarised, 2 steps): 4.0 min on 16 vCPUs (AMD EPYC).", "PBEsol+U relaxation (24 atoms, 24 k-points, spin-polarised, 12 steps): 29 min on 16 vCPUs (AMD EPYC).", "PBEsol+U single point with band energies, 3 runs (24 atoms, 80 k-points, spin-polarised): from 2.5 min (bands at 30 k-points) to 4.3 min (bands at 92 k-points) on 16 vCPUs (AMD EPYC), summing to 11 min.", "PBEsol+U DFPT permittivity and Born charges with their ground state (24 atoms, 36 k-points, 288-point k-mesh for the field's response in a reduced basis, spin-polarised): 14 min on 32 vCPUs (Intel Xeon).", "phono3py and FourPhonon, phonon Boltzmann transport with three-phonon scattering and randomly sampled four-phonon processes, after a fit of force constants to given forces (24 atoms, 225 three-phonon q-points): 3.3 min on 16 vCPUs (AMD EPYC).", "Together these used 322 vCPU-hours."]}}